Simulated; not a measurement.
{"formula": "BaMg3Si2", "space_group": "C2/m", "property": "plasma frequency and Fermi velocity", "method": {"name": "r²SCAN", "program": "The DFT code and BoltzTraP2 26.3.1", "known_error": "In our tests on 28 metals, its plasma frequencies missed the measured ones by 13% in the median and were mostly too high, most of all in the magnets Fe and FeSn, at 1.7 and 2.6 times the measured."}, "notes": ["BoltzTraP2 interpolated the bands from 1006 irreducible k-points. The sums over the Fermi surface are at 300 K, without spin–orbit coupling. The plasma frequency is Drude's, unscreened. All electrons are taken to have one mean free path λ, which isn't calculated. Correlations that make electrons heavier are left out."], "structure": {"cell": {"a": 18.147, "b": 4.445, "c": 11.063, "beta": 103.5}, "sites": [["Ba", "2a", 0, 0, 0], ["Ba", "4i", 0.1543, 0, 0.7051], ["Mg", "2d", 0, 0.5, 0.5], ["Mg", "4i", 0.0457, 0, 0.3458], ["Mg", "4i", 0.2144, 0, 0.3927], ["Mg", "4i", 0.322, 0, 0.025], ["Mg", "4i", 0.3734, 0, 0.7855], ["Si", "4i", 0.1969, 0, 0.1337], ["Si", "4i", 0.355, 0, 0.5367], ["Si", "4i", 0.4735, 0, 0.2211]], "relaxed_in": "r²SCAN", "starting_structure": "a calculated one from the Alexandria database"}, "values": {"plasma_frequency_eV": 2.28, "rms_fermi_velocity_1e5_m_per_s": 3.82, "resistivity_times_mean_free_path_1e-16_ohm_m2": 39.0, "lowest_plasma_frequency_eV": 1.32, "highest_plasma_frequency_eV": 2.68, "resistivity_times_mean_free_path_along_best_axis_1e-16_ohm_m2": 29.3, "resistivity_times_mean_free_path_along_worst_axis_1e-16_ohm_m2": 91.7}, "ground_state": {"method": "r²SCAN", "program": "dft", "energy_above_hull_meV_per_atom": 50, "magnetic_order": "none"}, "notes_on_the_results": {"notes": ["The plasma frequency is 2.68 eV at 14° from [101], 2.58 along b and 1.32 at 14° from [10−1], with a root mean square of 2.28. On their own k-mesh, these sums have 0.33 states per eV and atom at the Fermi level.", "The resistivity times λ is 29.3 × 10⁻¹⁶ Ω m² at 13° from [101], 31.4 along b and 91.7 at 15° from [10−1], with a harmonic mean of 39.0."]}, "run_times": {"this_property": ["r²SCAN single point with band energies, 7 runs (18 atoms, 120 k-points): from 18 s (bands at 60 k-points) to 2.3 min (bands at 1,006 k-points) on 16 vCPUs, summing to 5.0 min.", "BoltzTraP2, band interpolation and Boltzmann transport, 4 runs (18 atoms, 6 bands): from 2 s (60 irreducible k-points) to 5 s (1,006 irreducible k-points) on 4 vCPUs (Intel Xeon), summing to 11 s.", "Together these used 80 vCPU-minutes."]}}